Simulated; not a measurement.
{"formula": "La3MoN5", "space_group": "I4/mcm", "property": "band gap", "method": {"name": "HSE06, without phonons or spin–orbit coupling, but for the values that name the coupling", "program": "dft", "known_error": "In our tests on 150 semiconductors to which it gave 1 to 4 eV, HSE06 missed the measured gap by 0.3 eV on average, and was up to about 1 eV too narrow in ionic ones."}, "notes": ["HSE06's band edges were sought on its k-mesh, at points where the ground state's bands lie at or near their edges, and where its own levels pointed to a narrower gap. So a place that symmetry doesn't fix is usually taken from those bands, and is only rough.", "Coordinates of k are in the reciprocal axes of the conventional cell."], "values": {"band_gap_eV": 1.51, "gap_type": "indirect", "valence_top_at": "zone-boundary point k = (0, 0, 1)", "conduction_bottom_at": "near k = (0, 0, 0.44)", "least_direct_gap_eV": 1.58, "least_direct_gap_at": "near k = (0, 0, 0.5)", "band_gap_with_spin_orbit_eV": 1.48}, "structure": {"cell": {"a": 6.937, "c": 11.738}, "sites": [["La", "4a", 0, 0, 0.25], ["La", "8h", 0.1783, 0.6783, 0], ["Mo", "4b", 0, 0.5, 0.25], ["N", "4c", 0, 0, 0], ["N", "16l", 0.149, 0.649, 0.3462]], "relaxed_in": "r²SCAN", "starting_structure": "a calculated one from the Open Quantum Materials Database"}, "ground_state": {"method": "r²SCAN", "program": "dft", "energy_above_hull_meV_per_atom": 12, "band_gap_eV": 1.0, "magnetic_order": "none"}, "notes_on_the_results": {"notes": ["At their nearest, the two edges' k-points lie 0.30 Å⁻¹ apart.", "The gap with spin–orbit coupling is HSE06's, less the 0.03 eV that the coupling takes from the gap in r²SCAN on this structure."]}, "run_times": {"this_property": ["HSE06 single point with band energies (18 atoms, 75 k-points, bands at 6 k-points): 46 s on 16 vCPUs (AMD EPYC).", "r²SCAN+SOC single point with band energies (18 atoms, 75 k-points, with a search for the band edges over many further k-points): 29 s on 16 vCPUs (AMD EPYC).", "Together these used 20 vCPU-minutes.", "Of these, the runs added for a study of the band edges with spin–orbit coupling (methods run: r²SCAN+SOC) used 7.7 vCPU-minutes.", "A calculation may also rest on runs that weren't added for it."]}}